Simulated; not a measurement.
{"formula": "WMo3Se8", "space_group": "P-6m2", "property": "dielectric response", "method": {"name": "r²SCAN perturbation theory for the field, and r²SCAN+rVV10 finite displacements for the vibrations, at 0 K", "program": "dft"}, "notes": ["In our tests on crystals that have gaps under 1.5 eV and no Pb or Bi, the electronic permittivity was up to 40% off.", "The indices and the reflectance, at normal incidence, hold well below the gap and above the vibrations, and the polarisability is by Clausius and Mossotti's relation. A single permittivity is a mean over directions, and the single index and the reflectance follow from the mean electronic permittivity. The principal indices are listed lowest first, and the birefringence is their spread.", "Tensors have x along a and y in the plane of a and b, and a Born tensor is that of the atom at its site's listed position, with a row for each direction of the field. An element's sites are numbered in the structure's order.", "The listed frequencies are harmonic, at Γ and transverse, with each degenerate set given once. Stability away from Γ wasn't calculated.", "The static permittivity is for a cell that keeps its shape, so it leaves out any part from a piezoelectric strain.", "The values leave out spin–orbit coupling."], "caution": "Some of these results are doubtful; see the notes after them.", "structure": {"cell": {"a": 3.304, "c": 26.215}, "sites": [["W", "1a", 0, 0, 0], ["Mo", "1b", 0, 0, 0.5], ["Mo", "2h", "1/3", "2/3", 0.2502], ["Se", "2g", 0, 0, 0.187], ["Se", "2g", 0, 0, 0.3135], ["Se", "2h", "1/3", "2/3", 0.0635], ["Se", "2h", "1/3", "2/3", 0.4368]], "relaxed_in": "r²SCAN+rVV10", "starting_structure": "an ordered model of a disordered alloy, made by putting other elements into a structure from the Materials Project or the Crystallography Open Database and relaxing it with the learned potential PET-OMat"}, "values": {"static_permittivity": 12.8, "electronic_permittivity": 12.6, "ionic_permittivity": 0.26, "refractive_index": 3.55, "principal_refractive_indices": [2.579, 3.944, 3.944], "birefringence": 1.366, "reflectance_below_the_gap": 0.314, "electronic_polarisability_Å3_per_formula_unit": 47.0, "static_permittivity_tensor": [[15.9, 0, 0], [0, 15.9, 0], [0, 0, 6.71]], "electronic_permittivity_tensor": [[15.6, 0, 0], [0, 15.6, 0], [0, 0, 6.65]], "born_charges_e": [{"site": "W", "mean": -0.93, "tensor": [[-1.08, 0, 0], [0, -1.08, 0], [0, 0, -0.64]]}, {"site": "Mo1", "mean": -1.33, "tensor": [[-1.62, 0, 0], [0, -1.62, 0], [0, 0, -0.76]]}, {"site": "Mo2", "mean": -1.33, "tensor": [[-1.62, 0, 0], [0, -1.62, 0], [0, 0, -0.75]]}, {"site": "Se1", "mean": 0.67, "tensor": [[0.81, 0, 0], [0, 0.81, 0], [0, 0, 0.39]]}, {"site": "Se2", "mean": 0.67, "tensor": [[0.81, 0, 0], [0, 0.81, 0], [0, 0, 0.38]]}, {"site": "Se3", "mean": 0.46, "tensor": [[0.54, 0, 0], [0, 0.54, 0], [0, 0, 0.3]]}, {"site": "Se4", "mean": 0.67, "tensor": [[0.81, 0, 0], [0, 0.81, 0], [0, 0, 0.38]]}], "infrared_active_frequencies_cm-1": [16, 24, 28, 42, 169, 246, 247, 287, 287, 309, 353, 355], "permittivity_that_each_adds": [0.0, 0.0, 0.0, 0.0, 0.0, 0.0, 0.03, 0.0, 0.21, 0.0, 0.01, 0.0], "other_optical_frequencies_cm-1": [18, 31, 168, 170, 175, 244, 247, 253, 287, 355], "highest_polar_longitudinal_frequency_cm-1": 355}, "ground_state": {"method": "r²SCAN+rVV10", "program": "dft", "energy_above_hull_meV_per_atom": 0, "magnetic_order": "none"}, "notes_on_the_results": {"notes": ["The least direct gap is only 1.37 eV in r²SCAN, whose gaps are usually too narrow, so the electronic permittivity and the figures that follow from it may be too large. In our tests r²SCAN's ε∞ was 7% above measurement in GaAs, but 29% in Cu₂O, whose band edge has d states.", "Of the 0.26 that the ions add to the mean permittivity, 0.21 comes from the vibration at 287 cm⁻¹ (kinetic energy 62% Mo and 38% Se) and 0.03 from that at 247 cm⁻¹ (54% Se and 46% W). The polar vibrations' mean frequency, weighted by what each adds and taken over inverse squares, is 284 cm⁻¹. That leaves out those under 247 cm⁻¹, which together add under 0.01.", "The lowest optical vibration's kinetic energy is 54% Se, 29% W and 17% Mo, and the highest one's 62% Mo and 38% Se.", "The lowest frequency is too near zero to tell whether the crystal would distort, since for such a vibration a real one under 20 cm⁻¹ can't be told from an imaginary one.", "The remaining notes are on the crystal's structure and ground state.", "At its size, the gap in r²SCAN+rVV10 is typically 20 to 40% too narrow, by our tests, and can be under half the real one."], "on_the_method": {"known_error": "In our tests against measurements, in r²SCAN, electronic permittivities over 5, in transition metals' compounds, were typically 16% too high (12 crystals), and static ones under 20 in those compounds were 13% off (10, mostly measured at room temperature)."}}, "run_times": {"this_property": ["r²SCAN+rVV10 finite-difference Γ-point phonons with their ground state (12 atoms, 200 k-points): 2.4 min on 16 vCPUs (AMD EPYC).", "r²SCAN DFPT permittivity and Born charges with their ground state (12 atoms, 200 k-points, 200-point k-mesh for the density and further k-points of its own for the field's response): 38 s on 16 vCPUs (AMD EPYC).", "Together these used 48 vCPU-minutes."]}}